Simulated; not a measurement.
{"formula": "CeIr2Si2", "space_group": "I4/mmm", "property": "orbital make-up of the electronic states", "method": {"name": "r²SCAN, with Löwdin's projections of the states", "program": "our DFT code", "known_error": "In our tests on 61 crystals, our DFT code and VASP agreed within 0.05 eV on a centre and 1 point on a share nine times in ten, but another choice of orbitals often changes a share by 10 to 60% of itself, and typically moves a centre by 0.1 eV, or by 0.3 for an early metal's d and 0.7 for a metal's p."}, "notes": ["Our DFT code projects the states on free atoms' orbitals, made orthogonal by Löwdin's method, and our own script averages over energy, so counts and shares are approximate.", "A shell's centre is the mean energy of the middle 80% of its filled states, over all its element's atoms, and its marks are the means around their 10% and 90% points. Its count includes its share of the bonds, so a formally empty shell has one too.", "Energies are from the Fermi level, and states are counted down to −12 eV, or −17 for Ce 5d and Si 3p. A shell may have gaps between its marks, so its centre is a mean and needn't be a level. Weight in a distant band can pull a mark far out, and the centre too.", "Densities of states are of both spins, and are converged to about 5%, except beside narrow peaks and in dips. Those at the Fermi level are averaged over about 0.1 eV, so beside a steep edge they take in its tail.", "The rest of the states lies in shells that aren't named, such as most elements' outer s, or in no orbital, as between the atoms. Most metals' empty p shells aren't projected on, so their neighbours' counts and shares take in part of that weight.", "The d shell of Ce is wide enough to take in part of the neighbours' states, so its weight in the filled states and at the Fermi level can be too high.", "These states are calculated without spin–orbit coupling, which would split Ce 4f and Ir 5d.", "The remaining notes are on the crystal's structure and ground state.", "r²SCAN leaves the 4f electron of trivalent Ce at the Fermi level, which can make an insulator a metal. A partly filled 4f shell has several states in r²SCAN, and a calculation can end in one that is up to 0.1 eV per atom above the lowest.", "r²SCAN can give a metal moments that are too large, or that the real one lacks, and can choose the wrong order."], "structure": {"cell": {"a": 4.098, "c": 10.125}, "sites": [["Ce", "2a", 0, 0, 0], ["Ir", "4d", 0, 0.5, 0.25], ["Si", "4e", 0, 0, 0.3753]], "relaxed_in": "r²SCAN", "starting_structure": "a measured one from the Crystallography Open Database"}, "values": {"filled_shells": {"Ce 5d": {"electrons_per_atom": 2.4, "centre_eV": -3.27, "lower_mark_eV": -8.5, "upper_mark_eV": -0.5}, "Ce 4f": {"electrons_per_atom": 1.1, "centre_eV": -0.66, "lower_mark_eV": -3.0, "upper_mark_eV": -0.1}, "Ir 5d": {"electrons_per_atom": 8.0, "centre_eV": -3.86, "lower_mark_eV": -6.5, "upper_mark_eV": -1.8}, "Si 3p": {"electrons_per_atom": 2.7, "centre_eV": -4.46, "lower_mark_eV": -7.3, "upper_mark_eV": -1.4}}, "states_at_the_fermi_level_per_eV_per_atom": 0.57, "mean_states_per_eV_per_atom_in_ranges_from_the_fermi_level": {"−1.5 to 0 eV": 0.48, "−0.3 to 0 eV": 0.48, "0 to 0.3 eV": 0.85, "0 to 1.5 eV": 1.97}, "shares_at_the_fermi_level_percent": {"Ce 4f": 45, "Ce 5d": 20, "Ir 5d": 18, "Si 3p": 12, "the rest": 5}, "states_at_the_fermi_level_per_eV_per_atom_of_its_element": {"Ce 5d": 0.55, "Ce 4f": 1.27, "Ir 5d": 0.26, "Si 3p": 0.17}}, "ground_state": {"method": "r²SCAN", "program": "our DFT code", "energy_above_hull_meV_per_atom": 0, "magnetic_order": "antiferromagnetic"}, "notes_on_the_results": {"notes": ["Within 1.5 eV of the Fermi level the density of states, per eV and atom and averaged over about 0.1 eV, is highest (3.93) at +1.20 eV. It stays above half of that from +0.88 to +1.38 eV. Within 1.5 eV of the Fermi level it is lowest (0.37) at −1.05 eV."]}, "run_times": {"this_property": ["Our DFT code, r²SCAN single point with density of states (20 atoms, 175 k-points, 1,053-point k-mesh for the density of states, spin-polarised): 3.8 min on 16 vCPUs (AMD EPYC)."]}}